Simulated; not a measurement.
{"formula": "CuFe2(P2O7)2", "space_group": "P2_1/c", "property": "magnetic ground state among collinear orders", "method": {"name": "r²SCAN+U (U = 2.5 eV on Fe)", "program": "dft", "known_error": "On oxides and halides with a U in our tests, it told rightly whether a magnet has a net moment or is an antiferromagnet in 158 of 184, missed measured ordered moments by 0.3 μB on average, and gave an order to 10 of 11 that really have none. Its competing phases and elements may have used one too. Put on one zero, their energies agreed within 0.13 meV per atom in nine of ten, but about one magnetic run in fifty ended in another state."}, "notes": ["The moments are spins alone, and a site's is that within a sphere whose radius is about 0.4 of its atom's shortest bond.", "A label such as O1 counts that element's sites, in the structure's order."], "caution": "Some of these results are doubtful; see the notes after them.", "structure": {"cell": {"a": 6.61, "b": 5.182, "c": 16.807, "beta": 111.15}, "sites": [["Cu", "2a", 0, 0, 0], ["Fe", "4e", 0.2168, 0.2455, 0.8801], ["P", "4e", 0.1143, 0.2485, 0.6678], ["P", "4e", 0.4507, 0.2237, 0.5949], ["O", "4e", 0.018, 0.5274, 0.8827], ["O", "4e", 0.0382, 0.5061, 0.6185], ["O", "4e", 0.1267, 0.223, 0.2579], ["O", "4e", 0.2588, 0.1989, 0.013], ["O", "4e", 0.3576, 0.2183, 0.6707], ["O", "4e", 0.3698, 0.5815, 0.3808], ["O", "4e", 0.4787, 0.0495, 0.4128]], "relaxed_in": "r²SCAN+U (U = 2.5 eV on Fe)", "starting_structure": "a measured one from the Crystallography Open Database"}, "values": {"magnetic_order": "ferrimagnetic", "kind_of_order_is_decided_in_this_method": false, "net_moment_μB_per_formula_unit": 9.0, "magnetisation_T": 0.39, "site_moments_μB": {"Cu": -0.69, "Fe": 4.03, "O1": 0.08, "O3": 0.07, "O6": 0.07, "O7": 0.09}, "list_of_orders": [{"order": "spins opposed in none of the Cu–Fe pairs at 3.12 Å, none at 4.84 Å and all at 5.00 Å", "energy_meV_per_magnetic_atom": -8.7}, {"order": "spins opposed in all of the Cu–Fe pairs at 3.12 Å, none at 4.84 Å and none at 5.00 Å", "energy_meV_per_magnetic_atom": -8.4}, {"order": "the ground state's order (spins opposed in all of the Cu–Fe pairs at 3.12 Å, all at 4.84 Å and all at 5.00 Å)", "energy_meV_per_magnetic_atom": -8.3}, {"order": "spins opposed in none of the Cu–Fe pairs at 3.12 Å, all at 4.84 Å and none at 5.00 Å", "energy_meV_per_magnetic_atom": -7.8}, {"order": "parallel spins", "energy_meV_per_magnetic_atom": 0}]}, "ground_state": {"method": "r²SCAN+U", "program": "dft", "energy_above_hull_meV_per_atom": 0}, "notes_on_the_results": {"notes": ["By their coarse meshes of k-points, the list's energies can be several meV off.", "The magnetic order is undecided, since the lowest states are too close to rank with confidence. One of them has opposed spins and no net moment, and the values are for another. Spins are opposed in all of the Cu–Fe pairs at 3.13 Å.", "No state is clearly lower than this one, of those found from 21 collinear starts. The list's distances and energies, per Cu or Fe atom, are from rougher runs with fewer k-points, on the structure relaxed from parallel spins. With the two compared states relaxed and with the full k-points, this state lies 8.8 meV per Cu or Fe atom below parallel spins. The order that is lowest in the list has no final run to set against this one, so the pattern of the opposed spins is in doubt. The list leaves out further states, from −6.8 up.", "The crystal has moments on Cu, which has no U, and in our tests on such compounds the gap in r²SCAN+U was typically a third of HSE06's."]}}